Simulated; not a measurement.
{"material": "amorphous Pr₀.₇Al₀.₃O₁.₅ on 4H-SiC", "family": "amorphous insulators on GaN and silicon carbide", "design": {"channel": "4H-SiC", "host": "Pr", "guest": "Al", "share": 0.3, "nitrogen": 0}, "what": "one periodic stack of amorphous Pr₀.₇Al₀.₃O₁.₅ and 4H-SiC(0001), with two interfaces", "formula": "Al12Pr28C120H24O72Si120", "method": "Quenched from the melt with the learned potential PET-MAD, and partly relaxed in r²SCAN (our DFT code) with the channel's inner planes held. The barriers use this stack's line-up, HSE06 edges for the channel, and dielectric-dependent PBE0 edges for the vibrating glass. The channel is two mirrored halves, whose backs are capped with hydrogen and face each other across a gap.", "check_against_measurements": {"summary": "Barriers for holes were compared with 18 photoemission values from three groups, mostly of simple oxides on GaN. A change of insulator within one group's values was 0.63 eV off, against 1.03 eV for predicting no change, but among the metal oxides alone it was hardly better than predicting no change. Barriers for electrons failed the same check (1.6 eV off, no better than no change), and oxynitrides, the interface's own dipole and the other properties are unchecked.", "properties": {"barrier for holes": {"bar": "missed, with an error in a change of 0.63 eV, where 0.5 was allowed and predicting no change gives 1.03", "least_change_taken_as_resolved": "0.65 eV"}}, "failed": {"barrier for electrons": "an error in a change of 1.63 eV, against a bar of 0.50 and 1.60 for predicting no change"}}, "known_limit": "Against 12 measured cases on GaN and SiC, ten of this method's conduction edges were within about 0.8 eV, as often high as low. MgO's was about 3 eV too low, and that of an oxide of Al and Ti 1.5 eV too high. So a change in the barrier for electrons between insulators was no better than predicting none. Where our DFT code holds a lanthanide's 4f shell in the core, it uses pslibrary's PAW files with an added f projector. That projector was set by agreement with VASP, so a repeat in VASP isn't wholly independent.", "caveats": ["The learned potential treated Pr as La. DFT has Pr with its 4f shell in the core, so the edges leave out any 4f levels.", "By our own rule, a cell is partly crystallised if its cations' strongest Bragg peak is over half a perfect crystal's. Glassy ones have 0.15 to 0.4 of it, and some lie between.", "The hybrid's gaps of these glasses can miss those of real films by about 2 eV either way. Silica's is 9.9 eV against a measured 8.9 (Afanas'ev and Stesmans, 2000), and MgO's barriers on GaN are 2.3 eV for holes and 0.1 for electrons, against a measured 1.2 and 2.8 (Supardan and colleagues, 2019)."], "quench_ps": 13.8, "partly_crystallised": false, "strongest_bragg_peak_of_the_cations": 0.195, "barriers_ev": {"electrons": -0.052, "holes": 2.26}, "r2scan_gap_at_one_k_point_ev": 1.287, "largest_force_left_ev_angstrom": 0.069, "structure_from_learned_potential": {"lattice_angstrom": [[9.228, 5.328, 0.0], [-9.228, 5.328, 0.0], [0.0, 0.0, 47.627]], "sites_fractional": [["Si", 0.9978, 0.4999, 0.5743], ["Si", 0.1661, 0.8327, 0.576], ["Si", 0.9992, 0.0016, 0.574], ["Si", 0.1682, 0.3358, 0.5751], ["Si", 0.3352, 0.6679, 0.5739], ["Si", 0.3297, 0.1667, 0.5749], ["Si", 0.4993, 0.5044, 0.5746], ["Si", 0.6684, 0.8371, 0.5758], ["Si", 0.5002, 0.0022, 0.5744], ["Si", 0.6646, 0.3366, 0.5767], ["Si", 0.829, 0.664, 0.5764], ["Si", 0.8347, 0.1704, 0.5749], ["C", 0.1665, 0.6675, 0.5616], ["C", 0.3319, 0.0003, 0.5626], ["C", 0.1658, 0.1683, 0.5612], ["C", 0.3329, 0.501, 0.5615], ["C", 0.5016, 0.8355, 0.562], ["C", 0.4982, 0.3344, 0.5627], ["C", 0.6674, 0.6705, 0.5621], ["C", 0.833, 0.0022, 0.5618], ["C", 0.6667, 0.1709, 0.5623], ["C", 0.8309, 0.4998, 0.5624], ["C", 0.9983, 0.8319, 0.5632], ["C", 0.001, 0.335, 0.5622], ["Si", 0.1665, 0.6669, 0.5223], ["Si", 0.3328, 0.9998, 0.5226], ["Si", 0.1666, 0.1671, 0.5221], ["Si", 0.3331, 0.4999, 0.5222], ["Si", 0.5006, 0.8337, 0.5224], ["Si", 0.4999, 0.3334, 0.5227], ["Si", 0.6671, 0.6677, 0.5226], ["Si", 0.833, 0.0002, 0.5223], ["Si", 0.6667, 0.168, 0.5226], ["Si", 0.8325, 0.4998, 0.5227], ["Si", 0.9994, 0.8325, 0.5229], ["Si", 0.0002, 0.3334, 0.5224], ["C", 0.1667, 0.5, 0.5094], ["C", 0.3333, 0.8333, 0.5094], ["C", 0.1667, 1.0, 0.5094], ["C", 0.3333, 0.3333, 0.5094], ["C", 0.5, 0.6667, 0.5094], ["C", 0.5, 0.1667, 0.5094], ["C", 0.6667, 0.5, 0.5094], ["C", 0.8333, 0.8333, 0.5094], ["C", 0.6667, 1.0, 0.5094], ["C", 0.8333, 0.3333, 0.5094], ["C", 0.0, 0.6667, 0.5094], ["C", 0.0, 0.1667, 0.5094], ["Si", 0.1667, 0.5, 0.4697], ["Si", 0.3333, 0.8333, 0.4697], ["Si", 0.1667, 1.0, 0.4697], ["Si", 0.3333, 0.3333, 0.4697], ["Si", 0.5, 0.6667, 0.4697], ["Si", 0.5, 0.1667, 0.4697], ["Si", 0.6667, 0.5, 0.4697], ["Si", 0.8333, 0.8333, 0.4697], ["Si", 0.6667, 1.0, 0.4697], ["Si", 0.8333, 0.3333, 0.4697], ["Si", 0.0, 0.6667, 0.4697], ["Si", 0.0, 0.1667, 0.4697], ["C", 0.1667, 0.6667, 0.4564], ["C", 0.3333, 0.0, 0.4564], ["C", 0.1667, 0.1667, 0.4564], ["C", 0.3333, 0.5, 0.4564], ["C", 0.5, 0.8333, 0.4564], ["C", 0.5, 0.3333, 0.4564], ["C", 0.6667, 0.6667, 0.4564], ["C", 0.8333, 0.0, 0.4564], ["C", 0.6667, 0.1667, 0.4564], ["C", 0.8333, 0.5, 0.4564], ["C", 0.0, 0.8333, 0.4564], ["C", 0.0, 0.3333, 0.4564], ["Si", 0.1667, 0.6667, 0.4168], ["Si", 0.3333, 0.0, 0.4168], ["Si", 0.1667, 0.1667, 0.4168], ["Si", 0.3333, 0.5, 0.4168], ["Si", 0.5, 0.8333, 0.4168], ["Si", 0.5, 0.3333, 0.4168], ["Si", 0.6667, 0.6667, 0.4168], ["Si", 0.8333, 0.0, 0.4168], ["Si", 0.6667, 0.1667, 0.4168], ["Si", 0.8333, 0.5, 0.4168], ["Si", 0.0, 0.8333, 0.4168], ["Si", 0.0, 0.3333, 0.4168], ["C", 1.0, 0.5, 0.4037], ["C", 0.1667, 0.8333, 0.4037], ["C", 0.0, 0.0, 0.4037], ["C", 0.1667, 0.3333, 0.4037], ["C", 0.3333, 0.6667, 0.4037], ["C", 0.3333, 0.1667, 0.4037], ["C", 0.5, 0.5, 0.4037], ["C", 0.6667, 0.8333, 0.4037], ["C", 0.5, 1.0, 0.4037], ["C", 0.6667, 0.3333, 0.4037], ["C", 0.8333, 0.6667, 0.4037], ["C", 0.8333, 0.1667, 0.4037], ["Si", 1.0, 0.5, 0.3639], ["Si", 0.1667, 0.8333, 0.3639], ["Si", 0.0, 0.0, 0.3639], ["Si", 0.1667, 0.3333, 0.3639], ["Si", 0.3333, 0.6667, 0.3639], ["Si", 0.3333, 0.1667, 0.3639], ["Si", 0.5, 0.5, 0.3639], ["Si", 0.6667, 0.8333, 0.3639], ["Si", 0.5, 1.0, 0.3639], ["Si", 0.6667, 0.3333, 0.3639], ["Si", 0.8333, 0.6667, 0.3639], ["Si", 0.8333, 0.1667, 0.3639], ["C", 0.1667, 0.6667, 0.3507], ["C", 0.3333, 0.0, 0.3507], ["C", 0.1667, 0.1667, 0.3507], ["C", 0.3333, 0.5, 0.3507], ["C", 0.5, 0.8333, 0.3507], ["C", 0.5, 0.3333, 0.3507], ["C", 0.6667, 0.6667, 0.3507], ["C", 0.8333, 0.0, 0.3507], ["C", 0.6667, 0.1667, 0.3507], ["C", 0.8333, 0.5, 0.3507], ["C", 0.0, 0.8333, 0.3507], ["C", 0.0, 0.3333, 0.3507], ["H", 0.1667, 0.6667, 0.3282], ["H", 0.3333, 0.0, 0.3282], ["H", 0.1667, 0.1667, 0.3282], ["H", 0.3333, 0.5, 0.3282], ["H", 0.5, 0.8333, 0.3282], ["H", 0.5, 0.3333, 0.3282], ["H", 0.6667, 0.6667, 0.3282], ["H", 0.8333, 0.0, 0.3282], ["H", 0.6667, 0.1667, 0.3282], ["H", 0.8333, 0.5, 0.3282], ["H", 0.0, 0.8333, 0.3282], ["H", 0.0, 0.3333, 0.3282], ["Si", 0.993, 0.4917, 0.0004], ["Si", 0.1696, 0.834, 0.9991], ["Si", 0.0104, 0.9997, 0.999], ["Si", 0.1598, 0.3286, 0.9994], ["Si", 0.3319, 0.6637, 0.9993], ["Si", 0.3368, 0.1775, 0.9999], ["Si", 0.5036, 0.5058, 0.0001], ["Si", 0.6777, 0.8341, 0.9987], ["Si", 0.5005, 0.0088, 0.9977], ["Si", 0.6655, 0.3429, 0.0009], ["Si", 0.8439, 0.6694, 0.0008], ["Si", 0.8319, 0.1645, 0.9997], ["C", 0.1651, 0.6642, 0.0121], ["C", 0.3345, 0.0045, 0.0119], ["C", 0.1681, 0.1685, 0.0133], ["C", 0.3315, 0.4982, 0.0124], ["C", 0.5041, 0.8369, 0.01], ["C", 0.5002, 0.339, 0.0141], ["C", 0.6727, 0.6688, 0.013], ["C", 0.8396, 0.0009, 0.012], ["C", 0.6667, 0.1709, 0.012], ["C", 0.8344, 0.5008, 0.0144], ["C", 0.0068, 0.8357, 0.0137], ["C", 0.9969, 0.3295, 0.0136], ["Si", 0.1661, 0.6662, 0.0524], ["Si", 0.3335, 0.0008, 0.0523], ["Si", 0.1667, 0.1669, 0.0528], ["Si", 0.3327, 0.4993, 0.0525], ["Si", 0.501, 0.8343, 0.0518], ["Si", 0.4998, 0.3343, 0.0533], ["Si", 0.6677, 0.6672, 0.0528], ["Si", 0.8347, 0.0, 0.0524], ["Si", 0.6664, 0.1672, 0.0524], ["Si", 0.8335, 0.5001, 0.0534], ["Si", 0.0015, 0.8341, 0.053], ["Si", 0.9994, 0.3324, 0.053], ["C", 0.1667, 0.5, 0.066], ["C", 0.3333, 0.8333, 0.066], ["C", 0.1667, 1.0, 0.066], ["C", 0.3333, 0.3333, 0.066], ["C", 0.5, 0.6667, 0.066], ["C", 0.5, 0.1667, 0.066], ["C", 0.6667, 0.5, 0.066], ["C", 0.8333, 0.8333, 0.066], ["C", 0.6667, 1.0, 0.066], ["C", 0.8333, 0.3333, 0.066], ["C", 0.0, 0.6667, 0.066], ["C", 0.0, 0.1667, 0.066], ["Si", 0.1667, 0.5, 0.1057], ["Si", 0.3333, 0.8333, 0.1057], ["Si", 0.1667, 1.0, 0.1057], ["Si", 0.3333, 0.3333, 0.1057], ["Si", 0.5, 0.6667, 0.1057], ["Si", 0.5, 0.1667, 0.1057], ["Si", 0.6667, 0.5, 0.1057], ["Si", 0.8333, 0.8333, 0.1057], ["Si", 0.6667, 1.0, 0.1057], ["Si", 0.8333, 0.3333, 0.1057], ["Si", 0.0, 0.6667, 0.1057], ["Si", 0.0, 0.1667, 0.1057], ["C", 0.1667, 0.6667, 0.119], ["C", 0.3333, 0.0, 0.119], ["C", 0.1667, 0.1667, 0.119], ["C", 0.3333, 0.5, 0.119], ["C", 0.5, 0.8333, 0.119], ["C", 0.5, 0.3333, 0.119], ["C", 0.6667, 0.6667, 0.119], ["C", 0.8333, 0.0, 0.119], ["C", 0.6667, 0.1667, 0.119], ["C", 0.8333, 0.5, 0.119], ["C", 0.0, 0.8333, 0.119], ["C", 0.0, 0.3333, 0.119], ["Si", 0.1667, 0.6667, 0.1586], ["Si", 0.3333, 0.0, 0.1586], ["Si", 0.1667, 0.1667, 0.1586], ["Si", 0.3333, 0.5, 0.1586], ["Si", 0.5, 0.8333, 0.1586], ["Si", 0.5, 0.3333, 0.1586], ["Si", 0.6667, 0.6667, 0.1586], ["Si", 0.8333, 0.0, 0.1586], ["Si", 0.6667, 0.1667, 0.1586], ["Si", 0.8333, 0.5, 0.1586], ["Si", 0.0, 0.8333, 0.1586], ["Si", 0.0, 0.3333, 0.1586], ["C", 1.0, 0.5, 0.1717], ["C", 0.1667, 0.8333, 0.1717], ["C", 0.0, 0.0, 0.1717], ["C", 0.1667, 0.3333, 0.1717], ["C", 0.3333, 0.6667, 0.1717], ["C", 0.3333, 0.1667, 0.1717], ["C", 0.5, 0.5, 0.1717], ["C", 0.6667, 0.8333, 0.1717], ["C", 0.5, 1.0, 0.1717], ["C", 0.6667, 0.3333, 0.1717], ["C", 0.8333, 0.6667, 0.1717], ["C", 0.8333, 0.1667, 0.1717], ["Si", 1.0, 0.5, 0.2115], ["Si", 0.1667, 0.8333, 0.2115], ["Si", 0.0, 0.0, 0.2115], ["Si", 0.1667, 0.3333, 0.2115], ["Si", 0.3333, 0.6667, 0.2115], ["Si", 0.3333, 0.1667, 0.2115], ["Si", 0.5, 0.5, 0.2115], ["Si", 0.6667, 0.8333, 0.2115], ["Si", 0.5, 1.0, 0.2115], ["Si", 0.6667, 0.3333, 0.2115], ["Si", 0.8333, 0.6667, 0.2115], ["Si", 0.8333, 0.1667, 0.2115], ["C", 0.1667, 0.6667, 0.2247], ["C", 0.3333, 0.0, 0.2247], ["C", 0.1667, 0.1667, 0.2247], ["C", 0.3333, 0.5, 0.2247], ["C", 0.5, 0.8333, 0.2247], ["C", 0.5, 0.3333, 0.2247], ["C", 0.6667, 0.6667, 0.2247], ["C", 0.8333, 0.0, 0.2247], ["C", 0.6667, 0.1667, 0.2247], ["C", 0.8333, 0.5, 0.2247], ["C", 0.0, 0.8333, 0.2247], ["C", 0.0, 0.3333, 0.2247], ["H", 0.1667, 0.6667, 0.2472], ["H", 0.3333, 0.0, 0.2472], ["H", 0.1667, 0.1667, 0.2472], ["H", 0.3333, 0.5, 0.2472], ["H", 0.5, 0.8333, 0.2472], ["H", 0.5, 0.3333, 0.2472], ["H", 0.6667, 0.6667, 0.2472], ["H", 0.8333, 0.0, 0.2472], ["H", 0.6667, 0.1667, 0.2472], ["H", 0.8333, 0.5, 0.2472], ["H", 0.0, 0.8333, 0.2472], ["H", 0.0, 0.3333, 0.2472], ["Pr", 0.2675, 0.0346, 0.9338], ["Pr", 0.3418, 0.9997, 0.7404], ["O", 0.6582, 0.3502, 0.6115], ["O", 0.1681, 0.815, 0.6105], ["Pr", 0.125, 0.6335, 0.9357], ["O", 0.5069, 0.5187, 0.6085], ["O", 0.4058, 0.0075, 0.6939], ["O", 0.9059, 0.4336, 0.7898], ["Pr", 0.9453, 0.0899, 0.933], ["Pr", 0.109, 0.211, 0.7028], ["Pr", 0.9512, 0.6585, 0.8715], ["O", 0.3933, 0.1494, 0.7771], ["Pr", 0.0376, 0.7685, 0.7974], ["Al", 0.7411, 0.8624, 0.8745], ["Pr", 0.889, 0.8447, 0.6486], ["O", 0.0337, 0.9972, 0.9648], ["O", 0.1715, 0.6015, 0.6552], ["O", 0.873, 0.0063, 0.852], ["Pr", 0.3916, 0.5726, 0.7425], ["O", 0.19, 0.0738, 0.7311], ["O", 0.6242, 0.2938, 0.7358], ["O", 0.6966, 0.8327, 0.9637], ["O", 0.8434, 0.635, 0.8227], ["O", 0.1797, 0.834, 0.9641], ["Al", 0.7691, 0.9922, 0.7599], ["O", 0.52, 0.4241, 0.9074], ["O", 0.3733, 0.582, 0.7913], ["O", 0.909, 0.4415, 0.8468], ["O", 0.5814, 0.7522, 0.8549], ["O", 0.4976, 0.0222, 0.9624], ["O", 0.6584, 0.3659, 0.967], ["O", 0.677, 0.3067, 0.6752], ["Pr", 0.3525, 0.7273, 0.8683], ["O", 0.7759, 0.1631, 0.7615], ["O", 0.0518, 0.9921, 0.8058], ["O", 0.7554, 0.9173, 0.793], ["O", 0.826, 0.1667, 0.6092], ["O", 0.511, 0.5219, 0.9657], ["O", 0.1826, 0.7782, 0.8942], ["Pr", 0.1821, 0.2063, 0.7748], ["O", 0.9154, 0.2623, 0.6978], ["Pr", 0.1867, 0.7438, 0.6917], ["Al", 0.8229, 0.2396, 0.7951], ["Al", 0.6412, 0.7955, 0.7052], ["O", 0.0436, 0.8362, 0.6825], ["O", 0.8785, 0.5299, 0.9125], ["O", 0.6259, 0.8952, 0.735], ["Pr", 0.6633, 0.0997, 0.7034], ["O", 0.662, 0.0635, 0.657], ["O", 0.3275, 0.6632, 0.6082], ["Pr", 0.5276, 0.8498, 0.9391], ["Pr", 0.3265, 0.4192, 0.9346], ["O", 0.1747, 0.1654, 0.9125], ["O", 0.9641, 0.5433, 0.6984], ["Pr", 0.9291, 0.4129, 0.7382], ["O", 0.3089, 0.1561, 0.6092], ["O", 0.6194, 0.2134, 0.8941], ["O", 0.6908, 0.2144, 0.8196], ["Pr", 0.7998, 0.2041, 0.8665], ["Pr", 0.4653, 0.1414, 0.6475], ["Al", 0.6333, 0.4946, 0.6295], ["Pr", 0.5214, 0.5544, 0.8238], ["O", 0.1383, 0.3137, 0.9651], ["O", 0.3126, 0.2954, 0.8188], ["O", 0.9933, 0.2658, 0.8943], ["O", 0.6234, 0.4068, 0.796], ["O", 0.0075, 0.5079, 0.6088], ["O", 0.8081, 0.6471, 0.6105], ["Pr", 0.1715, 0.2363, 0.8659], ["O", 0.3606, 0.181, 0.8701], ["O", 0.971, 0.4656, 0.9664], ["O", 0.8208, 0.7709, 0.8906], ["O", 0.3436, 0.202, 0.9656], ["O", 0.6785, 0.6165, 0.659], ["O", 0.1753, 0.3283, 0.6095], ["Pr", 0.719, 0.6201, 0.9333], ["O", 0.821, 0.1535, 0.9649], ["O", 0.9382, 0.0344, 0.7454], ["O", 0.1837, 0.726, 0.8254], ["Al", 0.7686, 0.4362, 0.8222], ["O", 0.5138, 0.0077, 0.6088], ["Pr", 0.939, 0.8375, 0.7248], ["O", 0.4727, 0.7312, 0.689], ["Al", 0.672, 0.0136, 0.6236], ["O", 0.274, 0.4948, 0.8515], ["O", 0.3568, 0.6463, 0.9109], ["O", 0.476, 0.3596, 0.6519], ["Al", 0.5392, 0.3248, 0.7647], ["O", 0.6206, 0.3966, 0.8502], ["Al", 0.1701, 0.6574, 0.6211], ["Pr", 0.8985, 0.379, 0.6575], ["O", 0.3294, 0.4263, 0.696], ["O", 0.0093, 0.0131, 0.6082], ["Al", 0.9006, 0.0127, 0.8156], ["O", 0.14, 0.3962, 0.7488], ["O", 0.116, 0.135, 0.6587], ["O", 0.8097, 0.9099, 0.6895], ["O", 0.4301, 0.3888, 0.7503], ["Al", 0.536, 0.3126, 0.8831], ["Pr", 0.3928, 0.5524, 0.6532], ["Pr", 0.5782, 0.4351, 0.6988], ["O", 0.666, 0.6623, 0.7223], ["Al", 0.1595, 0.1688, 0.624], ["O", 0.3268, 0.6555, 0.9647], ["Pr", 0.1448, 0.4942, 0.8123], ["Pr", 0.759, 0.2976, 0.9369], ["O", 0.7031, 0.9611, 0.9005], ["Pr", 0.4442, 0.1762, 0.8254], ["O", 0.12, 0.7727, 0.7463], ["O", 0.9627, 0.2077, 0.8091], ["O", 0.6753, 0.8592, 0.6105], ["O", 0.87, 0.6744, 0.9673]]}, "structure_after_r2scan": {"lattice_angstrom": [[9.228, 5.328, 0.0], [-9.228, 5.328, 0.0], [0.0, 0.0, 47.627]], "sites_fractional": [["Si", 0.9946, 0.4957, 0.5747], ["Si", 0.1647, 0.8294, 0.5768], ["Si", 0.9972, 0.9981, 0.5742], ["Si", 0.1672, 0.3332, 0.5758], ["Si", 0.3346, 0.6649, 0.5745], ["Si", 0.3285, 0.1634, 0.5754], ["Si", 0.4978, 0.502, 0.5751], ["Si", 0.6675, 0.8352, 0.5763], ["Si", 0.4988, 0.9997, 0.5749], ["Si", 0.6628, 0.3337, 0.5772], ["Si", 0.8273, 0.6614, 0.577], ["Si", 0.8339, 0.1685, 0.5754], ["C", 0.165, 0.6642, 0.5623], ["C", 0.3307, 0.9975, 0.563], ["C", 0.1647, 0.1657, 0.5617], ["C", 0.3318, 0.4986, 0.5619], ["C", 0.5002, 0.8332, 0.5625], ["C", 0.4967, 0.3321, 0.5631], ["C", 0.6661, 0.6683, 0.5626], ["C", 0.832, 0.0004, 0.5621], ["C", 0.6657, 0.1686, 0.5628], ["C", 0.8292, 0.4975, 0.5628], ["C", 0.9972, 0.8291, 0.5636], ["C", 0.0002, 0.3326, 0.5625], ["Si", 0.1663, 0.6663, 0.5226], ["Si", 0.3326, 0.9992, 0.5228], ["Si", 0.1665, 0.1669, 0.5224], ["Si", 0.3329, 0.4994, 0.5224], ["Si", 0.5004, 0.8332, 0.5226], ["Si", 0.4995, 0.3329, 0.523], ["Si", 0.6669, 0.6675, 0.5228], ["Si", 0.8328, 0.9999, 0.5225], ["Si", 0.6666, 0.1677, 0.5228], ["Si", 0.8321, 0.4993, 0.5229], ["Si", 0.9993, 0.8318, 0.5231], ["Si", 0.0001, 0.3329, 0.5226], ["C", 0.1667, 0.5, 0.5094], ["C", 0.3333, 0.8333, 0.5094], ["C", 0.1667, 1.0, 0.5094], ["C", 0.3333, 0.3333, 0.5094], ["C", 0.5, 0.6667, 0.5094], ["C", 0.5, 0.1667, 0.5094], ["C", 0.6667, 0.5, 0.5094], ["C", 0.8333, 0.8333, 0.5094], ["C", 0.6667, 1.0, 0.5094], ["C", 0.8333, 0.3333, 0.5094], ["C", 0.0, 0.6667, 0.5094], ["C", 0.0, 0.1667, 0.5094], ["Si", 0.1667, 0.5, 0.4697], ["Si", 0.3333, 0.8333, 0.4697], ["Si", 0.1667, 1.0, 0.4697], ["Si", 0.3333, 0.3333, 0.4697], ["Si", 0.5, 0.6667, 0.4697], ["Si", 0.5, 0.1667, 0.4697], ["Si", 0.6667, 0.5, 0.4697], ["Si", 0.8333, 0.8333, 0.4697], ["Si", 0.6667, 1.0, 0.4697], ["Si", 0.8333, 0.3333, 0.4697], ["Si", 0.0, 0.6667, 0.4697], ["Si", 0.0, 0.1667, 0.4697], ["C", 0.1667, 0.6667, 0.4564], ["C", 0.3333, 0.0, 0.4564], ["C", 0.1667, 0.1667, 0.4564], ["C", 0.3333, 0.5, 0.4564], ["C", 0.5, 0.8333, 0.4564], ["C", 0.5, 0.3333, 0.4564], ["C", 0.6667, 0.6667, 0.4564], ["C", 0.8333, 0.0, 0.4564], ["C", 0.6667, 0.1667, 0.4564], ["C", 0.8333, 0.5, 0.4564], ["C", 0.0, 0.8333, 0.4564], ["C", 0.0, 0.3333, 0.4564], ["Si", 0.1667, 0.6667, 0.4168], ["Si", 0.3333, 0.0, 0.4168], ["Si", 0.1667, 0.1667, 0.4168], ["Si", 0.3333, 0.5, 0.4168], ["Si", 0.5, 0.8333, 0.4168], ["Si", 0.5, 0.3333, 0.4168], ["Si", 0.6667, 0.6667, 0.4168], ["Si", 0.8333, 0.0, 0.4168], ["Si", 0.6667, 0.1667, 0.4168], ["Si", 0.8333, 0.5, 0.4168], ["Si", 0.0, 0.8333, 0.4168], ["Si", 0.0, 0.3333, 0.4168], ["C", 1.0, 0.5, 0.4037], ["C", 0.1667, 0.8333, 0.4037], ["C", 0.0, 0.0, 0.4037], ["C", 0.1667, 0.3333, 0.4037], ["C", 0.3333, 0.6667, 0.4037], ["C", 0.3333, 0.1667, 0.4037], ["C", 0.5, 0.5, 0.4037], ["C", 0.6667, 0.8333, 0.4037], ["C", 0.5, 1.0, 0.4037], ["C", 0.6667, 0.3333, 0.4037], ["C", 0.8333, 0.6667, 0.4037], ["C", 0.8333, 0.1667, 0.4037], ["Si", 1.0, 0.5, 0.3639], ["Si", 0.1667, 0.8333, 0.3639], ["Si", 0.0, 0.0, 0.3639], ["Si", 0.1667, 0.3333, 0.3639], ["Si", 0.3333, 0.6667, 0.3639], ["Si", 0.3333, 0.1667, 0.3639], ["Si", 0.5, 0.5, 0.3639], ["Si", 0.6667, 0.8333, 0.3639], ["Si", 0.5, 1.0, 0.3639], ["Si", 0.6667, 0.3333, 0.3639], ["Si", 0.8333, 0.6667, 0.3639], ["Si", 0.8333, 0.1667, 0.3639], ["C", 0.1667, 0.6667, 0.3507], ["C", 0.3333, 0.0, 0.3507], ["C", 0.1667, 0.1667, 0.3507], ["C", 0.3333, 0.5, 0.3507], ["C", 0.5, 0.8333, 0.3507], ["C", 0.5, 0.3333, 0.3507], ["C", 0.6667, 0.6667, 0.3507], ["C", 0.8333, 0.0, 0.3507], ["C", 0.6667, 0.1667, 0.3507], ["C", 0.8333, 0.5, 0.3507], ["C", 0.0, 0.8333, 0.3507], ["C", 0.0, 0.3333, 0.3507], ["H", 0.1667, 0.6667, 0.3282], ["H", 0.3333, 0.0, 0.3282], ["H", 0.1667, 0.1667, 0.3282], ["H", 0.3333, 0.5, 0.3282], ["H", 0.5, 0.8333, 0.3282], ["H", 0.5, 0.3333, 0.3282], ["H", 0.6667, 0.6667, 0.3282], ["H", 0.8333, 0.0, 0.3282], ["H", 0.6667, 0.1667, 0.3282], ["H", 0.8333, 0.5, 0.3282], ["H", 0.0, 0.8333, 0.3282], ["H", 0.0, 0.3333, 0.3282], ["Si", 0.9923, 0.491, 0.0005], ["Si", 0.1676, 0.8313, 0.9994], ["Si", 0.01, 0.9988, 0.9991], ["Si", 0.1596, 0.3279, 0.9996], ["Si", 0.3313, 0.6632, 0.9996], ["Si", 0.3364, 0.1758, 0.0002], ["Si", 0.5027, 0.5045, 0.9999], ["Si", 0.676, 0.8329, 0.9987], ["Si", 0.4996, 0.0057, 0.9976], ["Si", 0.6655, 0.3414, 0.0006], ["Si", 0.8417, 0.6683, 0.0009], ["Si", 0.8322, 0.1642, 0.9997], ["C", 0.1645, 0.6631, 0.0124], ["C", 0.3338, 0.0027, 0.0118], ["C", 0.1678, 0.1676, 0.0135], ["C", 0.3314, 0.4976, 0.0125], ["C", 0.5035, 0.8356, 0.0104], ["C", 0.5004, 0.3379, 0.014], ["C", 0.6711, 0.6679, 0.013], ["C", 0.8389, 0.0, 0.0119], ["C", 0.6662, 0.1693, 0.0118], ["C", 0.8337, 0.5, 0.0145], ["C", 0.0054, 0.8345, 0.0138], ["C", 0.9967, 0.329, 0.0138], ["Si", 0.1657, 0.6658, 0.0524], ["Si", 0.3333, 0.0005, 0.0522], ["Si", 0.1666, 0.1667, 0.0528], ["Si", 0.3326, 0.499, 0.0524], ["Si", 0.501, 0.8341, 0.0517], ["Si", 0.4999, 0.3343, 0.0531], ["Si", 0.6674, 0.6669, 0.0527], ["Si", 0.8347, 0.9999, 0.0522], ["Si", 0.6663, 0.1671, 0.0522], ["Si", 0.8333, 0.4998, 0.0533], ["Si", 0.0013, 0.8338, 0.0529], ["Si", 0.9992, 0.3322, 0.053], ["C", 0.1667, 0.5, 0.066], ["C", 0.3333, 0.8333, 0.066], ["C", 0.1667, 1.0, 0.066], ["C", 0.3333, 0.3333, 0.066], ["C", 0.5, 0.6667, 0.066], ["C", 0.5, 0.1667, 0.066], ["C", 0.6667, 0.5, 0.066], ["C", 0.8333, 0.8333, 0.066], ["C", 0.6667, 1.0, 0.066], ["C", 0.8333, 0.3333, 0.066], ["C", 0.0, 0.6667, 0.066], ["C", 0.0, 0.1667, 0.066], ["Si", 0.1667, 0.5, 0.1057], ["Si", 0.3333, 0.8333, 0.1057], ["Si", 0.1667, 1.0, 0.1057], ["Si", 0.3333, 0.3333, 0.1057], ["Si", 0.5, 0.6667, 0.1057], ["Si", 0.5, 0.1667, 0.1057], ["Si", 0.6667, 0.5, 0.1057], ["Si", 0.8333, 0.8333, 0.1057], ["Si", 0.6667, 1.0, 0.1057], ["Si", 0.8333, 0.3333, 0.1057], ["Si", 0.0, 0.6667, 0.1057], ["Si", 0.0, 0.1667, 0.1057], ["C", 0.1667, 0.6667, 0.119], ["C", 0.3333, 0.0, 0.119], ["C", 0.1667, 0.1667, 0.119], ["C", 0.3333, 0.5, 0.119], ["C", 0.5, 0.8333, 0.119], ["C", 0.5, 0.3333, 0.119], ["C", 0.6667, 0.6667, 0.119], ["C", 0.8333, 0.0, 0.119], ["C", 0.6667, 0.1667, 0.119], ["C", 0.8333, 0.5, 0.119], ["C", 0.0, 0.8333, 0.119], ["C", 0.0, 0.3333, 0.119], ["Si", 0.1667, 0.6667, 0.1586], ["Si", 0.3333, 0.0, 0.1586], ["Si", 0.1667, 0.1667, 0.1586], ["Si", 0.3333, 0.5, 0.1586], ["Si", 0.5, 0.8333, 0.1586], ["Si", 0.5, 0.3333, 0.1586], ["Si", 0.6667, 0.6667, 0.1586], ["Si", 0.8333, 0.0, 0.1586], ["Si", 0.6667, 0.1667, 0.1586], ["Si", 0.8333, 0.5, 0.1586], ["Si", 0.0, 0.8333, 0.1586], ["Si", 0.0, 0.3333, 0.1586], ["C", 1.0, 0.5, 0.1717], ["C", 0.1667, 0.8333, 0.1717], ["C", 0.0, 0.0, 0.1717], ["C", 0.1667, 0.3333, 0.1717], ["C", 0.3333, 0.6667, 0.1717], ["C", 0.3333, 0.1667, 0.1717], ["C", 0.5, 0.5, 0.1717], ["C", 0.6667, 0.8333, 0.1717], ["C", 0.5, 1.0, 0.1717], ["C", 0.6667, 0.3333, 0.1717], ["C", 0.8333, 0.6667, 0.1717], ["C", 0.8333, 0.1667, 0.1717], ["Si", 1.0, 0.5, 0.2115], ["Si", 0.1667, 0.8333, 0.2115], ["Si", 0.0, 0.0, 0.2115], ["Si", 0.1667, 0.3333, 0.2115], ["Si", 0.3333, 0.6667, 0.2115], ["Si", 0.3333, 0.1667, 0.2115], ["Si", 0.5, 0.5, 0.2115], ["Si", 0.6667, 0.8333, 0.2115], ["Si", 0.5, 1.0, 0.2115], ["Si", 0.6667, 0.3333, 0.2115], ["Si", 0.8333, 0.6667, 0.2115], ["Si", 0.8333, 0.1667, 0.2115], ["C", 0.1667, 0.6667, 0.2247], ["C", 0.3333, 0.0, 0.2247], ["C", 0.1667, 0.1667, 0.2247], ["C", 0.3333, 0.5, 0.2247], ["C", 0.5, 0.8333, 0.2247], ["C", 0.5, 0.3333, 0.2247], ["C", 0.6667, 0.6667, 0.2247], ["C", 0.8333, 0.0, 0.2247], ["C", 0.6667, 0.1667, 0.2247], ["C", 0.8333, 0.5, 0.2247], ["C", 0.0, 0.8333, 0.2247], ["C", 0.0, 0.3333, 0.2247], ["H", 0.1667, 0.6667, 0.2472], ["H", 0.3333, 0.0, 0.2472], ["H", 0.1667, 0.1667, 0.2472], ["H", 0.3333, 0.5, 0.2472], ["H", 0.5, 0.8333, 0.2472], ["H", 0.5, 0.3333, 0.2472], ["H", 0.6667, 0.6667, 0.2472], ["H", 0.8333, 0.0, 0.2472], ["H", 0.6667, 0.1667, 0.2472], ["H", 0.8333, 0.5, 0.2472], ["H", 0.0, 0.8333, 0.2472], ["H", 0.0, 0.3333, 0.2472], ["Pr", 0.2545, 0.028, 0.9352], ["Pr", 0.3168, 0.974, 0.7395], ["O", 0.6543, 0.3449, 0.6124], ["O", 0.1661, 0.8075, 0.6115], ["Pr", 0.1266, 0.6289, 0.9361], ["O", 0.5029, 0.514, 0.6092], ["O", 0.3978, 0.9981, 0.6936], ["O", 0.8999, 0.4231, 0.7906], ["Pr", 0.9352, 0.0793, 0.9329], ["Pr", 0.0934, 0.1902, 0.7017], ["Pr", 0.9445, 0.6421, 0.8721], ["O", 0.391, 0.1291, 0.7756], ["Pr", 0.0256, 0.7445, 0.7979], ["Al", 0.7367, 0.8467, 0.8745], ["Pr", 0.8795, 0.8389, 0.6475], ["O", 0.0353, 0.9964, 0.9649], ["O", 0.1628, 0.5825, 0.6546], ["O", 0.8699, 0.9932, 0.852], ["Pr", 0.3848, 0.5527, 0.7412], ["O", 0.1748, 0.0587, 0.7302], ["O", 0.6359, 0.2958, 0.7353], ["O", 0.6937, 0.832, 0.9635], ["O", 0.8262, 0.6175, 0.8235], ["O", 0.1761, 0.8274, 0.9643], ["Al", 0.761, 0.9816, 0.7593], ["O", 0.5145, 0.3998, 0.9089], ["O", 0.3814, 0.578, 0.7904], ["O", 0.8878, 0.4229, 0.8488], ["O", 0.5745, 0.7341, 0.8556], ["O", 0.4952, 0.0136, 0.9623], ["O", 0.6585, 0.363, 0.9667], ["O", 0.6693, 0.301, 0.6754], ["Pr", 0.3368, 0.6962, 0.8675], ["O", 0.7742, 0.1557, 0.761], ["O", 0.0423, 0.9728, 0.8053], ["O", 0.7457, 0.9133, 0.7931], ["O", 0.8254, 0.1657, 0.6099], ["O", 0.5092, 0.5207, 0.9654], ["O", 0.1766, 0.761, 0.8929], ["Pr", 0.1718, 0.1846, 0.7734], ["O", 0.91, 0.2536, 0.6988], ["Pr", 0.1758, 0.731, 0.689], ["Al", 0.8174, 0.2273, 0.7951], ["Al", 0.6311, 0.7853, 0.7049], ["O", 0.0323, 0.8242, 0.6807], ["O", 0.8765, 0.524, 0.9139], ["O", 0.6178, 0.8898, 0.734], ["Pr", 0.6554, 0.0994, 0.7047], ["O", 0.6636, 0.0653, 0.6574], ["O", 0.3259, 0.6568, 0.6091], ["Pr", 0.5218, 0.8409, 0.9387], ["Pr", 0.3225, 0.4066, 0.9345], ["O", 0.1675, 0.1622, 0.9123], ["O", 0.9578, 0.534, 0.6986], ["Pr", 0.926, 0.4034, 0.7386], ["O", 0.3068, 0.1494, 0.61], ["O", 0.6156, 0.1983, 0.8942], ["O", 0.6826, 0.1991, 0.8195], ["Pr", 0.7882, 0.1847, 0.8663], ["Pr", 0.4664, 0.1361, 0.647], ["Al", 0.6284, 0.4892, 0.6299], ["Pr", 0.5185, 0.5388, 0.8233], ["O", 0.1378, 0.3123, 0.9654], ["O", 0.3, 0.2808, 0.8169], ["O", 0.9778, 0.2528, 0.8955], ["O", 0.6115, 0.3892, 0.7959], ["O", 0.0002, 0.4989, 0.6093], ["O", 0.8046, 0.6438, 0.6114], ["Pr", 0.1559, 0.2168, 0.8651], ["O", 0.348, 0.1612, 0.8699], ["O", 0.9695, 0.4638, 0.9666], ["O", 0.8167, 0.7568, 0.8914], ["O", 0.3438, 0.2, 0.966], ["O", 0.6676, 0.609, 0.6598], ["O", 0.1742, 0.3237, 0.6105], ["Pr", 0.7129, 0.6037, 0.9334], ["O", 0.822, 0.1532, 0.9648], ["O", 0.9288, 0.0176, 0.7455], ["O", 0.1719, 0.6981, 0.8249], ["Al", 0.7584, 0.4195, 0.8226], ["O", 0.5123, 0.005, 0.6095], ["Pr", 0.9253, 0.8195, 0.7229], ["O", 0.4555, 0.7072, 0.6909], ["Al", 0.6713, 0.0126, 0.624], ["O", 0.2582, 0.4675, 0.8508], ["O", 0.3443, 0.6253, 0.9116], ["O", 0.4664, 0.3524, 0.6526], ["Al", 0.5346, 0.3066, 0.7638], ["O", 0.6021, 0.3779, 0.8499], ["Al", 0.1649, 0.6462, 0.6207], ["Pr", 0.8899, 0.365, 0.6573], ["O", 0.313, 0.4052, 0.6966], ["O", 0.0048, 0.0061, 0.6085], ["Al", 0.8945, 0.9997, 0.8151], ["O", 0.1345, 0.387, 0.7536], ["O", 0.1036, 0.1212, 0.6581], ["O", 0.8005, 0.8984, 0.6892], ["O", 0.4226, 0.3662, 0.7489], ["Al", 0.5243, 0.2911, 0.8831], ["Pr", 0.3817, 0.5353, 0.6525], ["Pr", 0.5663, 0.4235, 0.6988], ["O", 0.6573, 0.6526, 0.723], ["Al", 0.1554, 0.1605, 0.6238], ["O", 0.3255, 0.6567, 0.9651], ["Pr", 0.1481, 0.4753, 0.8087], ["Pr", 0.7618, 0.2954, 0.9366], ["O", 0.702, 0.9469, 0.9009], ["Pr", 0.4348, 0.1671, 0.8245], ["O", 0.0982, 0.7526, 0.747], ["O", 0.9591, 0.1964, 0.8094], ["O", 0.6761, 0.8583, 0.6113], ["O", 0.8662, 0.675, 0.9676]]}, "definitions": "The barrier for holes is the channel's valence edge less the insulator's, and that for electrons is the insulator's conduction edge less the channel's. By our own rule, the glass's valence edge passes over one filled level for every 20 anions, which in oxides usually puts it 0.2 to 0.7 eV under the highest, and with nitrogen can put it further. Its conduction edge passes over up to as many empty levels that are spread over fewer than ten atoms.", "run_times": ["r²SCAN and HSE06 on the channel's crystal in our DFT code (8 atoms): 8 s on 16 vCPUs (Intel Xeon).", "melt, quench and vibrations of the glass with PET-MAD, 6 runs (100 atoms): 1,704 to 2,248 s each on 4 vCPUs (AMD EPYC).", "r²SCAN relaxation of the glass in our DFT code, 6 runs (100 atoms): 174 to 504 s each on 16 vCPUs (AMD EPYC).", "levels of the glass in our DFT code, once with HSE06 and twice with dielectric-dependent PBE0, 6 runs (100 atoms): 369 to 970 s each on 16 vCPUs (AMD EPYC, Intel Xeon).", "melt and quench of the insulator on the channel with PET-MAD, 10 runs (280 atoms): 522 to 3,411 s each on 16 vCPUs (AMD EPYC, Intel Xeon).", "r²SCAN relaxation of the stack in our DFT code, 10 runs (376 atoms): 216 to 668 s each on 16 vCPUs (AMD EPYC, Intel Xeon)."]}